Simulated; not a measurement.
{"formula": "NdMn2O5", "space_group": "Pbam", "property": "magnetic ordering temperature, exchange couplings and magnons", "method": {"name": "r²SCAN+U (U = 1.7 eV on Mn) fit to collinear orders' energies, with a classical Monte Carlo", "program": "Our DFT code and UppASD 6.0.2", "known_error": "On oxides and fluorides with a U it was mostly too low, and came within a quarter of the measured ordering temperature for 7 of 9 in our first test but only 1 of 11 in a second, where it gave 0.1 to 2 times the measured one, and it was far too high for a ferromagnetic iodide."}, "notes": ["These values belong to the calculated collinear order, which may well not be the real one, and another order would have others.", "The couplings are from the energies of collinear orders, with the relaxed crystal held. 24 runs were made, in cells of up to 64 atoms. The k-meshes have 12 to 24 points.", "The Curie–Weiss temperature is much rougher than an ordering temperature, and can have the wrong sign where couplings compete.", "A coupling's neighbours are the number of such pairs that an atom of its first site has, on average.", "With a U the couplings and magnons may still be too strong. Classical spins order too low, which can hide that in the temperature.", "An element's sites are numbered as they come in the structure.", "The remaining notes are on the crystal's structure and ground state.", "Nd is calculated as trivalent, with its 4f electrons held in the core, so their moment and levels are left out. Its PAW file is pslibrary's, regenerated with an added f projector that was set by agreement with VASP.", "In our tests on oxides, the gap in r²SCAN with a U missed measured ones by 0.5 eV on average, and was about as often too wide as too narrow.", "r²SCAN+U can choose the wrong magnetic order, or give one to a crystal that really has none."], "caution": "Some of these results are doubtful; see the notes after them.", "values": {"neel_temperature_without_4f_moments_K": null, "mean_field_temperature_without_4f_moments_K": null, "curie_weiss_temperature_without_4f_moments_K": 28, "model_keeps_the_order": null, "magnon_bandwidth_meV": null, "mean_spins_with_what_they_induce_μB": {"Mn1": 3.0, "Mn2": 4.0}, "chief_couplings": [{"pair": "Mn1–Mn1", "distance_Å": 2.78, "neighbours": 1, "spins": "parallel", "J_meV": 4.6}, {"pair": "Mn1–Mn1", "distance_Å": 2.95, "neighbours": 1, "spins": "parallel", "J_meV": 4.1}, {"pair": "Mn1–Mn1", "distance_Å": 5.73, "neighbours": 2, "spins": "parallel", "J_meV": -1.5}, {"pair": "Mn2–Mn2", "distance_Å": 2.91, "neighbours": 1, "spins": "opposed", "J_meV": -14.7}, {"pair": "Mn2–Mn2", "distance_Å": 4.14, "neighbours": 2, "spins": "half opposed", "J_meV": 0.5}, {"pair": "Mn1–Mn2", "distance_Å": 3.4, "neighbours": 2, "spins": "parallel", "J_meV": 4.9}, {"pair": "Mn1–Mn2", "distance_Å": 3.63, "neighbours": 2, "spins": "half opposed", "J_meV": 2.3}]}, "structure": {"cell": {"a": 7.518, "b": 8.65, "c": 5.728}, "sites": [["Nd", "4g", 0.1414, 0.3275, 0], ["Mn", "4e", 0, 0, 0.2577], ["Mn", "4h", 0.0888, 0.6492, 0.5], ["O", "4f", 0, 0.5, 0.2781], ["O", "4g", 0.1566, 0.0515, 0], ["O", "4h", 0.1515, 0.0626, 0.5], ["O", "8i", 0.0977, 0.7943, 0.2494]], "relaxed_in": "r²SCAN+U (U = 1.7 eV on Mn)", "starting_structure": "a measured one from the Crystallography Open Database"}, "ground_state": {"method": "r²SCAN+U", "program": "our DFT code", "energy_above_hull_meV_per_atom": 0, "magnetic_order_without_4f_moments": "antiferromagnetic"}, "notes_on_the_results": {"notes": ["They are fitted to E = −Σ J e·e over pairs of unit vectors, so a positive J favours parallel spins. There are 16 couplings, out to 6.3 Å, which take in those of longer bonds. Of the couplings, 9 are too small to tell from none, and taken as none. The fit misses the energies by 0.34 meV per spin, where those energies span 20 meV per spin. With only 7 of the couplings it misses by 0.59, so the others may be standing in for something else, and the results are rough. The 4f spins of Nd are left out, since those electrons are held in the core. So these results are for the other spins alone. In the real crystal the 4f spins couple to those, which can change the order, its temperature and its magnons, most where the other spins' own couplings are weak.", "All of one atom's couplings add up to: Mn1 +15.7, Mn2 +24.6 meV. In such a sum each counts as positive where it favours this order. In the model, parallel spins lie 4.7 meV per spin above this order, with the structure held.", "Cooled in UppASD, the model ends in a spiral or canted state, 0.52 meV per spin below this order. That gain is 4.9% of the cooled state's energy. In that state the Mn1–Mn2 pairs at 3.63 Å that are opposed in this order have a mean cosine of +0.43, and the Mn1–Mn2 pairs at 3.63 Å that are parallel in this order have a mean cosine of +0.43. The gain is under twice what the fit misses its own energies by, so it doesn't show which state is really lower.", "In a classical Monte Carlo (UppASD) the cooled state orders at 21 K, against 85 K in mean field. Since that state isn't the collinear order that was calculated, neither of its temperatures is given as a value. In one direction its order has next to no stiffness, since its layers or chains are hardly coupled or since couplings cancel, and a lone layer or chain of such spins never quite orders. So the Monte Carlo's figure is only an estimate: the temperature at which the order spreads across the finite sample that was simulated, or across one of its layers. Whether and where the real crystal orders would depend on its anisotropy and on quantum fluctuations, which are left out.", "With the same couplings, quantum spins that all had one S would have mean-field and Curie–Weiss temperatures (S + 1)/S times as large as these classical ones. But the model's moments differ in size, and if the real spins do too, no such factor holds."]}, "run_times": {"this_property": ["Our DFT code, r²SCAN+U single point, 21 runs (spin-polarised): from 17 s (32 atoms, 24 k-points) to 91 s (64 atoms, 18 k-points) on 16 vCPUs, summing to 13 min.", "Our DFT code, r²SCAN+U single point, 3 runs (32 atoms, 24 k-points, spin-polarised): 44 to 55 s each on 4 vCPUs (AMD EPYC), summing to 2.5 min.", "UppASD, classical Heisenberg Monte Carlo temperature scan with the model's ground state (16 spins and 60 couplings per cell, supercells of some thousands of spins): 98 s on 16 vCPUs (AMD EPYC).", "Together these used 4.1 vCPU-hours."]}}